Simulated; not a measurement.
{"formula": "IrN2", "space_group": "P2_1/c", "property": "orbital make-up of the electronic states", "method": {"name": "r²SCAN, with Löwdin's projections of the states", "program": "our DFT code", "known_error": "In our tests on 61 crystals, our DFT code and VASP agreed within 0.05 eV on a centre and 1 point on a share nine times in ten, but another choice of orbitals often changes a share by 10 to 60% of itself, and typically moves a centre by 0.1 eV, or by 0.3 for an early metal's d and 0.7 for a metal's p."}, "notes": ["Our DFT code projects the states on free atoms' orbitals, made orthogonal by Löwdin's method, and our own script averages over energy, so counts and shares are approximate.", "A shell's centre is the mean energy of the middle 80% of its filled states, over all its element's atoms, and its marks are the means around their 10% and 90% points. Its count includes its share of the bonds, so a formally empty shell has one too.", "What a shell has below the lowest energy that is counted, as in the 2s bands of N, O and F, is left out, so its count can be short.", "Energies are from the valence-band top, and states are counted down to −12 eV. A shell may have gaps between its marks, so its centre is a mean and needn't be a level. Weight in a distant band can pull a mark far out, and the centre too.", "The shares of the highest filled and the lowest empty state are means over any states that are degenerate with them. Those within 0.3 eV can differ, since a flatter band nearby can outweigh that state.", "The rest of the states lies in shells that aren't named, such as most elements' outer s, or in no orbital, as between the atoms. Most metals' empty p shells aren't projected on, so their neighbours' counts and shares take in part of that weight.", "These states are calculated without spin–orbit coupling, which would split Ir 5d."], "caution": "The crystal's structure or ground state is in some doubt; see the notes after the results.", "structure": {"cell": {"a": 4.837, "b": 4.899, "c": 4.877, "beta": 108.02}, "sites": [["Ir", "4e", 0.2327, 0.0004, 0.2203], ["N", "4e", 0.185, 0.0977, 0.7999], ["N", "4e", 0.3249, 0.5869, 0.1585]], "relaxed_in": "r²SCAN", "starting_structure": "a calculated one from the Open Quantum Materials Database"}, "values": {"filled_shells": {"Ir 5d": {"electrons_per_atom": 7.0, "centre_eV": -3.63, "lower_mark_eV": -8.1, "upper_mark_eV": -1.3}, "N 2p": {"electrons_per_atom": 3.6, "centre_eV": -5.8, "lower_mark_eV": -9.1, "upper_mark_eV": -1.6}}, "shares_within_0.3_eV_of_the_valence_band_top_percent": {"N 2p": 59, "Ir 5d": 36, "the rest": 5}, "shares_within_0.3_eV_of_the_conduction_band_bottom_percent": {"Ir 5d": 71, "N 2p": 24, "the rest": 5}, "shares_of_the_highest_filled_state_percent": {"N 2p": 71, "Ir 5d": 25, "the rest": 4}, "shares_of_the_lowest_empty_state_percent": {"Ir 5d": 71, "N 2p": 24, "the rest": 5}}, "ground_state": {"method": "r²SCAN", "program": "our DFT code", "energy_above_hull_meV_per_atom": 323, "magnetic_order": "none"}, "notes_on_the_results": {"notes": ["The remaining notes are on the crystal's structure and ground state.", "Learned potentials relaxed some other structures of this formula and put them higher, and DFT didn't calculate them, so one may still be lower.", "At its size, the gap in r²SCAN is typically 20 to 40% too narrow, by our tests, and can be under half the real one."]}, "run_times": {"this_property": ["Our DFT code, r²SCAN single point with density of states (12 atoms, 294 k-points, 12×12×12 k-mesh for the density of states): 23 s on 16 vCPUs (AMD EPYC)."]}}